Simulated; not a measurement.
{"formula": "SrMg2Ag2Sn2", "space_group": "R-3m", "property": "relaxed structure and formation energy", "method": {"name": "r²SCAN", "program": "dft", "known_error": "On alloys and other crystals with few anions or none in our tests, it missed measured formation enthalpies by 0.05 eV per atom and volumes by 1.5% on average. Its competing phases and elements may have used one too. Put on one zero, their energies agreed within 0.13 meV per atom in nine of ten, but about one magnetic run in fifty ended in another state."}, "notes": ["A learned potential took the relaxation's first steps, and DFT finished it. No distortion of lower symmetry was looked for, except any that an order of spins or orbitals brings, so the crystal may be unstable against one.", "The values with spin–orbit coupling rest on a further run, with no atom moved. All the others leave it out.", "The hull is built from a list of measured and predicted phases of these elements, in the same method. Most of those were relaxed by a learned potential and then loosely by DFT, which in a few left the potential's cell as it was.", "In our tests the cohesive energies of 22 transition metals missed by 0.4 eV per atom on average, and a compound carries its elements' errors in proportion.", "The states at the Fermi level are averaged over about 0.1 eV.", "The formation energy is relative to fcc Sr (ferromagnetic in r²SCAN, unlike the real metal; the moments lower that metal by about 8 meV per Sr atom), hcp Mg, fcc Ag and grey Sn.", "Our list of phases has no other structure of this formula, so none was compared.", "r²SCAN puts grey tin, the reference for Sn, about 0.1 eV per atom too far below white tin, the metal (against the real difference in Mehl et al., arXiv:2010.07168). So a metal's formation energy can be about 0.1 eV too high for each Sn atom, as our fit to measured intermetallics also finds, with a wide scatter. That changes its energy above the hull only where elemental Sn is a competing phase."], "values": {"formation_energy_eV_per_atom": -0.386, "energy_above_hull_meV_per_atom": 8, "cohesive_energy_eV_per_atom": 2.88, "band_gap_eV": 0.0, "states_at_fermi_level_per_eV_per_atom": 0.23, "unenhanced_sommerfeld_coefficient_mJ_per_K2_per_mol_of_atoms": 0.55, "density_g_per_cm3": 5.75, "volume_Å3_per_atom": 24.34, "magnetic_order": "none", "formation_energy_with_spin_orbit_eV_per_atom": -0.387, "band_gap_with_spin_orbit_eV": 0.0, "states_at_fermi_level_with_spin_orbit_per_eV_per_atom": 0.23, "dimensions_of_bonding": 3, "is_polar": false, "nearest_neighbours_Å": {"Ag–Sn": 2.81, "Mg–Ag": 2.85, "Sr–Sn": 3.47}, "neighbours": {"Sr": "6 Sn at 3.47 Å, 2 Mg at 3.64 Å and 6 Ag at 3.92 Å", "Mg": "3 Ag at 2.85 Å, 4 Sn (1 at 3.03 and 3 at 3.12 Å), 3 Mg at 3.12 Å and 1 Sr at 3.64 Å [3 more Ag at 3.60 Å]", "Ag": "3 Sn at 2.81 Å, 3 Mg at 2.85 Å, 1 Ag at 3.18 Å and 3 Sr at 3.92 Å [3 more Mg at 3.60 Å]", "Sn": "3 Ag at 2.81 Å, 4 Mg (1 at 3.03 and 3 at 3.12 Å) and 3 Sr at 3.47 Å"}, "lowest_mixture_of_other_formulas": [{"formula": "SrMgAgSn2", "space_group": "I-4m2", "share_of_atoms": 0.714, "formation_energy_eV_per_atom": -0.467, "structure_is_from": "OQMD"}, {"formula": "MgAg", "space_group": "Pm-3m", "share_of_atoms": 0.286, "formation_energy_eV_per_atom": -0.211, "structure_is_from": "the Materials Project"}], "energy_above_that_mixture_meV_per_atom": 8}, "structure": {"cell": {"a": 4.727, "c": 26.407}, "sites": [["Sr", "3a", 0, 0, 0], ["Mg", "6c", 0, 0, 0.1379], ["Ag", "6c", 0, 0, 0.4398], ["Sn", "6c", 0, 0, 0.2525]], "relaxed_in": "r²SCAN", "before_relaxation": {"source": "a calculated one from the Alexandria database", "space_group": "R-3m", "cell": {"a": 4.752, "c": 26.487}, "sites": [["Sr", "3a", 0, 0, 0], ["Mg", "6c", 0, 0, 0.1383], ["Ag", "6c", 0, 0, 0.4403], ["Sn", "6c", 0, 0, 0.254]]}}, "notes_on_the_results": {"notes": ["The relaxed crystal is itself among the listed phases, one from Alexandria.", "No moments survive from a start with parallel spins.", "Its electrons could fill whole bands, but these overlap the next by at least 1.30 eV."]}, "run_times": {"relaxation_and_ground_state": ["The learned potential PET-MAD, first guess at the structure, which DFT may not use (7 atoms): 12 s on 4 vCPUs (AMD EPYC).", "r²SCAN single point, 4 runs (7 atoms): from 6 s (242 k-points, light settings) to 14 s (578 k-points) on 4 vCPUs (AMD EPYC), summing to 40 s.", "r²SCAN relaxation (7 atoms, 256 k-points, 6 steps): 17 s on 4 vCPUs (AMD EPYC).", "r²SCAN single point with band energies (7 atoms, 338 k-points, bands at 154 k-points): 7 s on 16 vCPUs (AMD EPYC).", "r²SCAN single point with density of states (7 atoms, 108 k-points, 864-point k-mesh for the density of states): 14 s on 4 vCPUs (AMD EPYC).", "r²SCAN+SOC single point with density of states (7 atoms, 108 k-points, 864-point k-mesh for the density of states): 12 s on 16 vCPUs (AMD EPYC).", "Together these used 11 vCPU-minutes."]}}